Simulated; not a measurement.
{"material": "Fm-3m ZrN(100) on P-6m2 MoC(10-10)", "family": "joints between two conductors", "design": {"substrate": "MoC", "film": "ZrN", "fit": 1}, "method": "One abrupt interface between two stoichiometric slabs in vacuum, at 0 K, with the film strained to the substrate. Indices are on the axes of each space group's standard setting. Each crystal was relaxed beforehand in r²SCAN+rVV10 in VASP. The learned potential PET-MAD ranked its faces and endings, and with D3 chose the arrangement, and but for magnetic metals and some other magnets set the film's thinning and inner displacements and each slab's far face, which DFT holds as they are. r²SCAN+rVV10 in our DFT code (PAW, 480 eV, dipole correction) relaxed up to 6 Å on each side of the interface, and the same atoms of each slab alone, for up to three pairs of endings. The values are those of the pair with the highest work of separation less the cost of its two cuts, which is the potential's less what the bare slabs gain in DFT.", "check_against_measurements": {"summary": "The works were compared with published values for 30 pairs. The 6 pairs of solid elements, whose values rest on estimated surface energies, were 0.27 J/m² off (root mean square), but the 24 of a metal on a carbide, nitride or boride, mostly measured as liquid drops and then raised by 28% (the median by which the solid metals' calculated surface energies exceed their liquids' measured surface tensions), were 1.3 J/m² too high on average, and their differences hardly beat predicting none (1.15 against 1.26 J/m²). The work functions of 41 faces, nearly all of elements, were 0.31 eV off, and 0.11 eV too low on average. Works between other compounds, and the distance, are unchecked. About a fifth of the library was added after this comparison: most of its magnets, ordered alloys and semimetals, every crystal of over 24 atoms, and those with Pr, Nd or a noble gas.", "properties": {"work of separation": {"bar": "missed, with an error in a change of 1.18 J/m², against a bar of 0.45 and 1.44 for predicting no change", "least_change_taken_as_resolved": "1.45 J/m²"}, "contact potential": {"bar": "missed, with an error in a change of 0.41 eV, against a bar of 0.30 and 0.82 for predicting no change", "least_change_taken_as_resolved": "0.45 eV"}}}, "warnings": ["Nothing tests how far the two crystals would react in time, or whether this interface could be grown. Other faces, endings or oxygen contents can give very different values."], "substrate": {"formula": "MoC", "space_group": "P-6m2", "lattice_lengths_A": [2.909, 2.909, 2.82], "face": "(10-10)", "cells_in_the_ending": 1, "outer_planes_before_relaxing": "C, Mo at 0.8 Å, C at 2.5 Å", "on_the_relaxed_bare_face": "each element's outermost atom lies at a depth of 0.0 Å for C and 0.6 Å for Mo", "bare_work_function_eV": 5.38}, "film": {"formula": "ZrN", "space_group": "Fm-3m", "lattice_lengths_A": [4.58, 4.58, 4.58], "face": "(100)", "cells_in_the_ending": 1, "outer_planes_before_relaxing": "ZrN, ZrN at 2.3 Å", "on_the_relaxed_bare_face": "each element's outermost atom lies at a depth of 0.0 Å for N and 0.2 Å for Zr", "note": "The lattice lengths are the unstrained crystal's, and the bare levels the strained film's.", "bare_work_function_eV": 2.16}, "fit": "4 cells of ZrN(100) on 5 of MoC(10-10), with [01-1] along [1-21-6], in 41.0 Å² and 98 atoms; the film is strained by +0.4% and −2.7% in the plane and +0.6% along its normal", "values": {"work_of_separation_J_per_m2": 3.22, "shortest_distance_across_A": 2.26, "contact_potential_eV": -3.23}, "standard_errors": {}, "definitions": {"work_of_separation_J_per_m2": "The energy to part the interface into two relaxed slabs, with the film still strained.", "shortest_distance_across_A": "The shortest distance between an atom of the substrate and one of the film.", "contact_potential_eV": "The film's work function less the substrate's, on the bare faces that join."}, "search": ["the learned potential PET-MAD, with D3's dispersion, relaxed 32 placings, and has a work of separation of 3.25 J/m² for this one", "MoC ends, before relaxing and in one cell of its face, in C, Mo at 0.8 Å, C at 2.5 Å", "ZrN ends, before relaxing and in one cell of its face, in ZrN, ZrN at 2.3 Å"], "other_endings": [], "bonding": "shortest distance across 2.26 Å (Zr–C, the film's atom first); contacts within 1.17 times their covalent radii and 0.7 Å of both atoms' shortest: Zr–C 9.8 per nm² at 2.26–2.27 Å", "structure": {"cell_A": [[-5.639, 2.909, 0.0], [-2.82, -5.818, 0.0], [0.0, 0.0, 38.4]], "symbols": "Mo C Mo C Mo C Mo C Mo C Mo C Mo C Mo C Mo C Mo C Mo C Mo C Mo C Mo C Mo C Mo C Mo C Mo C Mo C Mo C Mo C Mo C Mo C Mo C Mo C Zr N Zr N Zr N Zr N Zr N Zr N Zr N Zr N Zr N Zr N Zr N Zr N Zr N Zr N Zr N Zr N Zr N Zr N Zr N Zr N Zr N Zr N Zr N Zr N", "substrate_atoms": 50, "positions_from_the_learned_potential_A": [[-5.64, -0.0, 6.78], [-4.23, -1.46, 7.48], [-5.64, -1.45, 9.21], [-4.23, -2.91, 10.05], [-5.64, -0.0, 11.73], [-4.23, -1.45, 12.56], [-5.63, -1.46, 14.24], [-4.23, -2.91, 15.09], [-5.63, -2.91, 16.78], [-4.26, -1.45, 17.58], [-5.64, 2.9, 6.78], [-4.23, 1.45, 7.48], [-5.64, 1.45, 9.21], [-4.23, 0.0, 10.05], [-5.64, 2.91, 11.73], [-4.23, 1.45, 12.56], [-5.63, 1.46, 14.24], [-4.23, 0.0, 15.08], [-5.63, 0.02, 16.77], [-4.19, 1.44, 17.58], [-2.82, -0.0, 6.78], [-1.41, -1.46, 7.48], [-2.82, -1.45, 9.21], [-1.41, -2.91, 10.05], [-2.82, -0.0, 11.73], [-1.41, -1.45, 12.56], [-2.82, -1.46, 14.24], [-7.04, -0.0, 15.06], [-2.8, -2.92, 16.77], [-1.41, -1.45, 17.4], [-5.64, -2.91, 6.78], [-4.23, -4.37, 7.48], [-2.82, 1.45, 9.21], [-1.41, 0.0, 10.05], [-5.64, -2.91, 11.73], [-4.23, -4.36, 12.56], [-5.64, -4.36, 14.24], [-1.42, 0.0, 15.06], [-2.82, -0.02, 16.77], [-4.22, -4.35, 17.55], [-2.82, -2.91, 6.78], [-7.05, -1.46, 7.48], [-2.82, -4.36, 9.21], [-7.05, -2.91, 10.05], [-2.82, -2.91, 11.73], [-7.05, -1.45, 12.56], [-2.82, -4.36, 14.24], [-7.05, -2.91, 15.08], [-2.83, -5.81, 16.77], [-7.05, -1.47, 17.55], [-2.82, -4.38, 31.41], [-2.11, 0.71, 31.62], [-4.93, 2.16, 29.21], [-2.82, -4.39, 29.24], [-2.82, -4.38, 26.93], [-6.34, -0.75, 26.93], [-4.93, 2.16, 24.62], [-2.82, -4.38, 24.62], [-2.82, -4.38, 22.25], [-4.93, 2.16, 22.28], [-4.93, 2.07, 19.6], [-2.82, -4.38, 20.15], [-5.64, -2.93, 31.41], [-4.93, 2.16, 31.62], [-2.11, 0.71, 29.21], [-5.64, -2.93, 29.24], [-5.64, -2.93, 26.93], [-3.52, -2.2, 26.93], [-2.11, 0.71, 24.62], [-5.64, -2.93, 24.62], [-5.64, -2.93, 22.26], [-2.11, 0.71, 22.29], [-2.06, 0.77, 19.59], [-5.64, -2.93, 20.09], [-1.41, -1.48, 31.41], [-3.52, -2.2, 31.62], [-6.34, -0.75, 29.21], [-1.41, -1.48, 29.24], [-1.41, -1.48, 26.93], [-4.93, 2.16, 26.93], [-6.34, -0.75, 24.62], [-1.41, -1.48, 24.62], [-1.41, -1.47, 22.27], [-6.34, -0.75, 22.29], [-6.4, -0.8, 19.59], [-1.41, -1.48, 20.13], [-4.23, -0.02, 31.41], [-6.34, -0.75, 31.62], [-3.52, -2.2, 29.21], [-4.23, -0.02, 29.24], [-4.23, -0.02, 26.93], [-2.11, 0.71, 26.93], [-3.52, -2.2, 24.62], [-4.23, -0.02, 24.62], [-4.23, -0.02, 22.25], [-3.53, -2.2, 22.28], [-3.54, -2.11, 19.6], [-4.23, -0.02, 20.15]], "relaxed_positions_A": [[-5.64, -0.0, 6.78], [-4.23, -1.46, 7.48], [-5.64, -1.45, 9.21], [-4.23, -2.91, 10.05], [-5.64, 0.0, 11.73], [-4.23, -1.45, 12.56], [-5.64, -1.46, 14.24], [-4.23, -2.91, 15.09], [-5.64, -2.91, 16.77], [-4.28, -1.44, 17.58], [-5.64, 2.9, 6.78], [-4.23, 1.45, 7.48], [-5.64, 1.45, 9.21], [-4.23, 0.0, 10.05], [-5.64, 2.91, 11.73], [-4.23, 1.45, 12.56], [-5.64, 1.45, 14.24], [-4.23, -0.0, 15.07], [-5.63, 0.02, 16.75], [-4.18, 1.44, 17.58], [-2.82, -0.0, 6.78], [-1.41, -1.46, 7.48], [-2.82, -1.45, 9.21], [-1.41, -2.91, 10.05], [-2.82, 0.0, 11.73], [-1.41, -1.45, 12.56], [-2.82, -1.45, 14.24], [-7.05, -0.0, 15.07], [-2.8, -2.92, 16.76], [-1.41, -1.45, 17.44], [-5.64, -2.91, 6.78], [-4.23, -4.37, 7.48], [-2.82, 1.45, 9.21], [-1.41, 0.0, 10.05], [-5.64, -2.91, 11.73], [-4.23, -4.36, 12.56], [-5.64, -4.36, 14.24], [-1.41, 0.0, 15.06], [-2.83, -0.03, 16.75], [-4.22, -4.35, 17.51], [-2.82, -2.91, 6.78], [-7.05, -1.46, 7.48], [-2.82, -4.36, 9.21], [-7.05, -2.91, 10.05], [-2.82, -2.91, 11.73], [-7.05, -1.45, 12.56], [-2.82, -4.36, 14.24], [-7.04, -2.91, 15.08], [-2.84, -5.8, 16.76], [-7.06, -1.47, 17.51], [-2.82, -4.38, 31.37], [-2.12, 0.71, 31.58], [-4.94, 2.17, 29.17], [-2.82, -4.38, 29.2], [-2.82, -4.38, 26.89], [-6.35, -0.74, 26.89], [-4.94, 2.17, 24.58], [-2.82, -4.38, 24.58], [-2.82, -4.38, 22.18], [-4.93, 2.17, 22.23], [-4.94, 2.11, 19.6], [-2.82, -4.38, 20.11], [-5.64, -2.92, 31.37], [-4.94, 2.17, 31.58], [-2.12, 0.71, 29.17], [-5.64, -2.92, 29.2], [-5.64, -2.92, 26.89], [-3.53, -2.2, 26.89], [-2.12, 0.71, 24.58], [-5.64, -2.92, 24.58], [-5.64, -2.92, 22.2], [-2.12, 0.72, 22.25], [-2.1, 0.75, 19.55], [-5.64, -2.92, 20.06], [-1.41, -1.47, 31.37], [-3.53, -2.2, 31.58], [-6.35, -0.74, 29.17], [-1.41, -1.47, 29.2], [-1.41, -1.47, 26.89], [-4.94, 2.17, 26.89], [-6.35, -0.74, 24.58], [-1.41, -1.47, 24.58], [-1.41, -1.47, 22.22], [-6.35, -0.75, 22.25], [-6.36, -0.78, 19.55], [-1.41, -1.47, 20.12], [-4.23, -0.01, 31.37], [-6.35, -0.74, 31.58], [-3.53, -2.2, 29.17], [-4.23, -0.02, 29.2], [-4.23, -0.01, 26.89], [-2.12, 0.71, 26.89], [-3.53, -2.2, 24.58], [-4.23, -0.01, 24.58], [-4.23, -0.01, 22.2], [-3.53, -2.2, 22.23], [-3.53, -2.13, 19.6], [-4.23, -0.01, 20.12]], "largest_force_eV_per_A": 0.058}, "run_times": ["structure search with the learned potential PET-MAD and D3 (98 atoms): 127 s on 16 vCPUs (AMD EPYC).", "r²SCAN+rVV10 relaxation of a slab in our DFT code, 3 runs (48 to 98 atoms): 138 to 429 s each on 16 vCPUs (Intel Xeon).", "r²SCAN+rVV10 single point of a slab in our DFT code, 3 runs (48 to 98 atoms): 81 to 341 s each on 16 vCPUs (Intel Xeon)."]}